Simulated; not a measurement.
{"material": "amorphous Hf₇₅Sr₂₅ oxynitride with 27% N", "family": "amorphous high-κ oxides", "design": {"base": "Hf", "second": "Sr", "second_percent": 25, "third": null, "third_percent": 0, "fourth": null, "fourth_percent": 0, "nitrogen": 27}, "nominal_atomic_percent": {"Hf": 29.51, "N": 16.38, "O": 44.28, "Sr": 9.84}, "method": "One cell of this glass, which learned potentials quenched from the melt and DFT then relaxed. One cell's values scatter about the glass's. Springs kept the hot anions from pairing. So fast a quench leaves more disorder than a real glass has, and the composition may really crystallise or unmix. VASP then calculated the cells in r²SCAN+rVV10 at one k-point, without spin. A cell counts as relaxed if no force is over 0.15 eV/Å. A learned potential proposes how the ions follow a strain or a field, and directions in which it slides are pinned. That can leave one cell's modulus a fifth too high. The moduli are Voigt's averages, an upper bound. Neighbours are counted within 1.32 times the cation's usual distance to its three nearest anions, and their means are over the cations. The mean bond length averages each kind of bond's median. The formation energy is from the elements' crystals and molecules, whose runs had their own cutoff and k-meshes, with no correction. The electrons' responses are plain r²SCAN's. The spectrum is of independent electrons on a finer mesh, with the empty bands raised by HSE06's shift. Tauc's line is fitted where α is 30,000 to 200,000 per cm, and no gap is given where it ends well below the cells' lowest transitions. The index is at 633 nm, from ε∞ in a finite field, with that spectrum's dispersion.", "check_against_measurements": {"summary": "Against measurements on dense films and bulk glasses of oxides and oxynitrides, this method's mean error, and its root-mean-square error in a change, were: density 1% low and 5% (45 cases); Young's modulus 18% low and 21% (29 cases); index 1% high and 3% (34 cases); dielectric constant κ 3% low and 37% (76 cases); Tauc gap 13% low and 23% (31 cases, and 1 with no value). Over amorphous materials of all sorts, they were 1% high and 2% for 50 bond lengths, and 1% high and 13% for 53 coordination numbers. No formation energy or thermal conductivity was compared.", "properties": {"density": {"bar": "met", "least_change_taken_as_resolved": "12%"}, "Young's modulus": {"bar": "missed, with an error in a change of 21% (23% among films), against a bar of 11% and 64% for predicting no change", "least_change_taken_as_resolved": "26%"}, "refractive index": {"bar": "missed, with an error in a change of 4.1% among films, against a bar of 3.5% and 19% for predicting no change", "least_change_taken_as_resolved": "7%"}, "dielectric constant κ": {"bar": "missed, with an error in a change of 37% (45% among films), against a bar of 15% and 90% for predicting no change", "least_change_taken_as_resolved": "57%"}, "Tauc gap": {"bar": "missed, with an error in a change of 23%, against a bar of 9% and 39% for predicting no change", "least_change_taken_as_resolved": "26%"}, "mean bond length": {"bar": "missed, with an error in a change of 2.7% among films, against a bar of 2% and 22% for predicting no change", "least_change_taken_as_resolved": "4%"}, "mean coordination number": {"bar": "missed, with an error in a change of 13% (15% among films), against a bar of 10% and 69% for predicting no change", "least_change_taken_as_resolved": "17%"}}}, "atoms_in_the_cell": {"Hf": 29, "N": 16, "O": 44, "Sr": 10}, "density_g_per_cm3": 7.839, "youngs_modulus_gpa": 82.106, "mean_coordination": 5.872, "mean_bond_length_angstrom": 2.26, "formation_energy_ev_per_atom": -3.06, "static_dielectric_constant": 18.152, "refractive_index": 2.113, "tauc_gap_ev": 3.339, "bulk_modulus_gpa": 94.737, "shear_modulus_gpa": 30.285, "electronic_dielectric_constant": 4.264, "hse06_gap_between_levels_at_gamma_ev": 3.622, "failures": [], "structure_from_the_learned_potential": {"cubic_cell_side_angstrom": 11.409, "positions_angstrom": {"Hf": [[8.784, 5.724, 9.65], [4.217, 4.754, 2.705], [3.179, 8.842, 7.751], [8.228, 10.854, 3.478], [7.667, 4.862, 6.393], [3.728, 2.957, 10.839], [1.932, 1.971, 8.321], [2.466, 11.243, 10.622], [5.213, 0.456, 8.387], [2.051, 7.907, 10.746], [0.905, 6.1, 1.815], [5.565, 10.377, 5.337], [5.177, 6.39, 10.763], [2.523, 11.295, 5.285], [9.713, 3.523, 4.227], [1.864, 3.308, 5.548], [7.696, 1.333, 6.24], [9.327, 5.47, 1.804], [11.078, 6.095, 5.243], [4.979, 9.436, 10.47], [10.15, 3.506, 7.762], [0.132, 9.159, 5.341], [10.952, 8.181, 8.409], [6.97, 7.264, 3.926], [11.383, 4.262, 10.645], [10.723, 0.779, 5.37], [7.228, 2.319, 3.281], [10.336, 0.488, 8.998], [6.142, 3.996, 8.943]], "N": [[6.803, 5.666, 9.948], [6.463, 0.68, 4.623], [8.598, 3.586, 2.452], [3.907, 7.725, 9.742], [9.82, 4.641, 6.011], [9.672, 1.413, 7.151], [3.616, 1.37, 9.424], [10.729, 5.238, 3.402], [6.954, 9.273, 4.216], [7.555, 3.238, 5.218], [10.589, 7.722, 6.521], [9.445, 4.777, 11.261], [1.871, 9.461, 6.32], [3.754, 10.114, 0.427], [9.111, 1.309, 4.261], [8.215, 4.168, 8.292]], "O": [[1.386, 5.397, 5.908], [9.273, 7.715, 9.416], [4.717, 5.994, 1.187], [7.254, 0.693, 2.025], [1.822, 3.363, 9.906], [0.128, 2.563, 4.525], [1.051, 9.633, 10.743], [5.171, 6.498, 3.794], [3.931, 10.366, 4.025], [1.516, 7.727, 8.619], [4.171, 0.153, 6.566], [10.814, 5.266, 8.884], [3.413, 3.506, 1.35], [9.747, 10.295, 5.19], [1.277, 1.049, 6.495], [6.793, 10.901, 7.0], [10.377, 10.035, 8.167], [10.633, 7.097, 1.371], [6.122, 8.182, 0.056], [2.785, 1.685, 4.316], [3.146, 3.087, 7.085], [2.544, 1.235, 0.573], [6.224, 10.829, 9.769], [7.879, 6.692, 2.319], [4.657, 8.607, 6.486], [10.508, 2.591, 9.66], [5.759, 4.735, 7.095], [1.213, 6.058, 10.931], [3.359, 4.259, 4.564], [0.534, 7.769, 4.037], [6.315, 2.031, 7.724], [7.738, 6.737, 5.655], [1.943, 7.885, 1.318], [0.478, 4.196, 1.17], [3.662, 10.305, 8.954], [0.711, 3.383, 7.375], [5.789, 2.732, 10.6], [0.705, 10.948, 4.225], [4.235, 4.689, 9.798], [2.562, 5.959, 2.902], [9.23, 10.012, 2.055], [0.918, 0.515, 9.34], [9.157, 0.168, 10.46], [5.441, 3.111, 3.04]], "Sr": [[3.142, 6.808, 5.07], [1.394, 2.36, 2.317], [2.2, 5.288, 8.413], [4.147, 8.278, 2.177], [4.507, 0.696, 2.243], [0.076, 9.347, 1.882], [4.962, 2.786, 5.583], [8.209, 2.245, 11.395], [8.34, 9.442, 11.289], [8.281, 8.942, 6.763]]}}, "structure_relaxed_by_dft": {"cubic_cell_side_angstrom": 11.393, "positions_angstrom": {"Hf": [[8.774, 5.751, 9.6], [4.208, 4.733, 2.706], [3.195, 8.824, 7.767], [8.23, 10.841, 3.474], [7.649, 4.858, 6.36], [3.721, 2.982, 10.821], [1.935, 1.967, 8.315], [2.443, 11.221, 10.61], [5.214, 0.472, 8.398], [2.039, 7.855, 10.742], [0.871, 6.09, 1.866], [5.562, 10.357, 5.334], [5.183, 6.407, 10.747], [2.525, 11.262, 5.291], [9.685, 3.508, 4.207], [1.857, 3.28, 5.55], [7.678, 1.326, 6.236], [9.311, 5.459, 1.774], [11.057, 6.078, 5.262], [4.981, 9.455, 10.475], [10.135, 3.52, 7.752], [0.126, 9.136, 5.341], [10.978, 8.214, 8.412], [6.961, 7.26, 3.913], [11.369, 4.268, 10.63], [10.711, 0.759, 5.369], [7.214, 2.305, 3.244], [10.329, 0.504, 8.981], [6.119, 4.021, 8.89]], "N": [[6.78, 5.756, 9.811], [6.465, 0.67, 4.608], [8.609, 3.565, 2.421], [3.901, 7.736, 9.747], [9.799, 4.626, 6.002], [9.657, 1.432, 7.133], [3.599, 1.363, 9.459], [10.711, 5.244, 3.401], [6.937, 9.264, 4.194], [7.548, 3.234, 5.184], [10.577, 7.709, 6.534], [9.401, 4.773, 11.21], [1.86, 9.457, 6.348], [3.752, 10.119, 0.453], [9.117, 1.299, 4.238], [8.194, 4.163, 8.272]], "O": [[1.386, 5.363, 5.901], [9.275, 7.75, 9.385], [4.714, 5.95, 1.177], [7.252, 0.682, 1.997], [1.823, 3.372, 9.896], [0.122, 2.557, 4.533], [1.027, 9.575, 10.681], [5.172, 6.462, 3.784], [3.921, 10.321, 4.036], [1.545, 7.685, 8.588], [4.161, 0.15, 6.576], [10.799, 5.264, 8.874], [3.389, 3.464, 1.359], [9.711, 10.267, 5.194], [1.28, 1.072, 6.471], [6.785, 10.896, 6.995], [10.394, 10.059, 8.108], [10.607, 7.11, 1.36], [6.09, 8.184, 0.112], [2.788, 1.661, 4.297], [3.161, 3.059, 7.082], [2.421, 1.191, 0.602], [6.251, 10.83, 9.765], [7.87, 6.688, 2.307], [4.671, 8.58, 6.499], [10.51, 2.574, 9.649], [5.731, 4.726, 7.041], [1.201, 6.028, 10.919], [3.352, 4.239, 4.563], [0.551, 7.745, 4.035], [6.3, 2.044, 7.697], [7.758, 6.739, 5.629], [1.945, 7.862, 1.333], [0.405, 4.197, 1.187], [3.701, 10.302, 8.953], [0.721, 3.38, 7.386], [5.783, 2.745, 10.544], [0.706, 10.913, 4.239], [4.232, 4.707, 9.787], [2.555, 5.925, 2.9], [9.252, 10.005, 2.063], [0.924, 0.493, 9.307], [9.171, 0.152, 10.457], [5.425, 3.1, 3.031]], "Sr": [[3.142, 6.774, 5.063], [1.354, 2.368, 2.32], [2.203, 5.27, 8.378], [4.155, 8.281, 2.176], [4.44, 0.71, 2.267], [0.116, 9.361, 1.892], [4.95, 2.763, 5.556], [8.198, 2.242, 11.358], [8.343, 9.424, 11.294], [8.255, 8.906, 6.823]]}}, "run_times": ["melt and quench on the learned potential PET-MAD-S 1.6 (with VASP's single points, to correct its pressure), 6 runs (97 to 99 atoms): 7,603 to 8,897 s each on 4 vCPUs (AMD EPYC).", "r²SCAN+rVV10 relaxation in VASP, 6 runs (97 to 99 atoms): 556 to 1,412 s each on 16 vCPUs (AMD EPYC).", "r²SCAN response to a field in VASP, 4 runs (97 to 99 atoms): 2,106 to 3,141 s each on 16 vCPUs (AMD EPYC).", "r²SCAN+rVV10 force constants in VASP, 4 runs (97 to 99 atoms): 1,042 to 2,688 s each on 16 vCPUs (AMD EPYC).", "r²SCAN+rVV10 elastic constants in VASP, 6 runs (97 to 99 atoms): 841 to 2,554 s each on 16 vCPUs (AMD EPYC, Intel Xeon).", "HSE06 levels in VASP, 4 runs (97 to 99 atoms): 260 to 483 s each on 16 vCPUs (AMD EPYC, Intel Xeon).", "r²SCAN optical spectrum in VASP, 4 runs (97 to 99 atoms): 613 to 1,167 s each on 16 vCPUs (AMD EPYC)."]}